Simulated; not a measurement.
{"step": "Al(Me-amd)(CH3)* → Al(Me-amd)* + CH3*", "abbreviations": {"Me-amd": "N,N'-dimethylacetamidinate, C4H9N2"}, "face": "η₂-CuAl(001)", "about": "Part of a network of reactions for the thermal atomic layer deposition of CuAl on itself. The slab was cut from the crystal at rev-vdW-DF2's lattice (a = 12.064, b = 4.085, c = 6.914 Å), and is 11.3 Å thick, with its lowest 70% of atoms held and Al and Cu outermost. That cell is monoclinic, with β = 124.9°. In rev-vdW-DF2 it had the lowest surface energy of 43 endings of 6 low-index faces that aren't polar, each in its smallest cell, at chemical potentials midway between those of the film's equilibria with its two neighbouring solids. In rev-vdW-DF2's tests of this slab with Cl, CO and an adatom, a finer k-mesh than the energies' moved an energy of adsorption by up to 0.02 eV (1.6%), a wider cell (where the site was the same) by 0.01 eV (1.1%), and more held layers by 0.05 eV (3.6%), where the percentages are of those energies' mean size. The film is taken to be this form of the crystal, though it may grow in another, or be amorphous.", "method": "Plane-wave PAW DFT in our DFT code. rev-vdW-DF2 made the structures and vibrations, from starts that learned potentials proposed, and r²SCAN+rVV10, optB88-vdW and RPBE are single points on those structures. optB88-vdW is close kin to rev-vdW-DF2, so their agreement shows little, and RPBE has no dispersion, so it binds large fragments too weakly. A star marks what is adsorbed. Each fragment is alone in its cell on a clean face, where a film that grows is crowded and rough. Energies are electronic, with no zero-point energy unless they say so. The slab is Al60Cu55, with its lowest 80 atoms held, in a cell of 1.23 nm² by 30 Å, with a dipole correction. Its k-mesh is 2×2 shifted for structures and 3×3 shifted for energies, which are extrapolated from a Gaussian smearing of 0.2 eV. Each energy had a search for lower electronic states. rev-vdW-DF2's also tested for a magnet, and the other methods have spin only where it found one. Wavenumbers are with the slab held still, so by the reduced mass the stretch of a bond to one of its atoms is too low, by up to about half where that atom is much the lighter. Reactants and products are each at their lowest found, and apart, from runs that aren't among those timed here. Atoms count as bonded within 1.22 times the sum of their covalent radii plus 0.1 Å, and hollows of different stacking aren't told apart.", "search": "The learned potential PET-MAD began 18 scans and 40 guesses with the bonds half made, and refined the lowest, which it also tried at 24 other places. Another learned potential climbed from 32 copies of the lowest tops. DFT tried 3 of the lowest paths, and a lower one may exist. Moves between sites and conformers are taken to be faster than the step. One calculator jumped between all these structures, which is the likely cause of any warning on its trajectory's energy.", "known_errors": ["Against 15 barriers of small molecules on Ru, Rh, Ir and NiAl, derived from measurements (three are those of functionals that match molecular beams, one of them RPBE), the mean absolute error was 0.41 eV (46% of the mean size) in rev-vdW-DF2, 0.50 (55%) in r²SCAN+rVV10, 0.35 (39%) in optB88-vdW and 0.16 (18%) in RPBE. On average rev-vdW-DF2 put the 7 from the gas 0.56 eV (77%) too low, the 5 splittings on the surface 0.29 eV (31%) too low and the 3 recombinations 0.28 eV (22%) too high. In rev-vdW-DF2, 29 differences between them of over 0.2 eV (0.87 on average) were 58% off, and 86% had the right sign. So rev-vdW-DF2 missed our pass mark (0.2 eV and 25%, with differences under 50% off and 85% right in sign). RPBE met it. Trends between faces are barely tested. No measured case had a halogen, a precursor or a large ligand, or was on Mo or a silicide.", "In all 26 whole reactions that were checked against tabulated enthalpies (of metal halides, carbonyls and RuO₄), all four methods put the way from the gaseous precursor to the film too far uphill, by a mean 1.6 to 1.9 eV a molecule (47% to 57% of the mean size). Their spread doesn't show this error, and how it's shared among the steps is unknown.", "A random 162 steps were searched again on PET-MAD alone, about three times as hard and from another seed. In rev-vdW-DF2 its top was over 0.1 eV lower (about 14% of a typical barrier) in 24, and that much higher in 11. Only 10 of the lower ones were converged saddles that lead to the products, and those were at most 0.5 eV lower.", "As a test of the program alone, VASP made r²SCAN+rVV10 single points on the same structures for 1099 steps of smaller fragments without spin. Its barriers differed from our DFT code's by a mean 0.004 eV (0.6% of their mean size), and by at most 0.03."], "outcome": "The top is a saddle that was converged on DFT's forces, with a negative curvature along its mode. DFT relaxations from its two sides gave the structures before and after it. Those could stop at 0.05 eV/Å, so either may be a shelf and no true minimum.", "top_above_the_reactants_eV": {"rev-vdW-DF2": 1.73, "r²SCAN+rVV10": 1.8, "optB88-vdW": 1.81, "RPBE": 1.03, "range": "0.78 eV, 49% of their mean size (0.08 eV without RPBE)"}, "reaction_energy_eV": {"rev-vdW-DF2": 0.72, "r²SCAN+rVV10": 0.93, "optB88-vdW": 0.71, "RPBE": 0.85, "range": "0.22 eV, 27% of their mean size (0.22 eV without RPBE)", "signs": "agree"}, "rates": {"about": "By transition-state theory, at kT/h over the highest in free energy of the top and the two sides, with no tunnelling, diffusion or count of equivalent paths. Where two fragments meet, a constant is per site, and is to be multiplied by both coverages. The adsorbate's atoms vibrate harmonically on a rigid slab, with imaginary modes and those under 50 cm⁻¹ raised to that, which understates the entropy of what is loosely bound.", "°C": [200, 300, 400], "forward": {"rev-vdW-DF2_zero_point_change_to_the_top_eV": -0.03, "rev-vdW-DF2_prefactor_over_the_top_at_300_°C_per_s": "2.7e+15", "log10_rate_constant_per_s": {"rev-vdW-DF2": [-2.8, 0.5, 2.8], "r²SCAN+rVV10": [-3.6, -0.1, 2.3], "optB88-vdW": [-3.6, -0.2, 2.2], "RPBE": [4.0, 5.7, 6.9], "range": [7.6, 5.9, 4.7], "range_without_RPBE": [0.8, 0.7, 0.6]}}, "backward": {"rev-vdW-DF2_zero_point_change_to_the_top_eV": -0.01, "rev-vdW-DF2_prefactor_over_the_top_at_300_°C_per_s": "3.1e+15", "log10_rate_constant_per_s": {"rev-vdW-DF2": [4.8, 6.7, 8.1], "r²SCAN+rVV10": [6.2, 7.9, 9.1], "optB88-vdW": [3.8, 5.9, 7.4], "RPBE": [13.0, 13.1, 13.1], "range": [9.2, 7.2, 5.7], "range_without_RPBE": [2.4, 2.0, 1.7]}}}, "in_rev-vdW-DF2": {"apart": {"Al(Me-amd)(CH3)*": "Al to 2 Al and 1 Cu; N to 1 Al (×2); C to 1 Al", "Al(Me-amd)*": "Al to 2 Al and 1 Cu; N to 1 Al (×2); C to 1 Al", "CH3*": "C to 1 Al"}, "along_the_path": {"before": {"eV_against_the_top_on_the_structures_mesh": -0.69, "parting_Al1–C2_Å": 1.97, "bonded": "Al to 1 Al and 1 Cu; N to 1 Al"}, "top": {"eV_against_the_top_on_the_structures_mesh": 0.0, "parting_Al1–C2_Å": 2.93, "bonded": "Al to 1 Al and 1 Cu; C to 1 Al"}, "after": {"eV_against_the_top_on_the_structures_mesh": -0.32, "parting_Al1–C2_Å": 4.25, "bonded": "Al to 2 Al and 1 Cu; C to 1 Al"}}, "at_the_top": {"bonds_to_the_slab_Å": {"Al1–Cu(s)": [2.25], "Al1–Al(s)": [3.08], "C2–Al(s)": [2.03]}, "own_bonds_Å": {"Al1–N10": 1.93, "C6–N10": 1.45, "Al1–C11": 2.35, "N10–C11": 1.34, "C11–C12": 1.49, "Al1–N16": 1.93, "C11–N16": 1.34, "N16–C17": 1.44}, "bader_charge_e": 0.2, "bader_charges_e": {"Al1": 1.82, "C2": -0.71, "C6": 0.37, "N10": -1.37, "C11": 0.98, "C12": 0.02, "N16": -1.37, "C17": 0.38}, "work_function_eV": {"clean": 4.09, "with_it": 2.67}, "d_band_centre_of_the_bonded_atoms_when_clean_eV": -3.45, "largest_move_of_a_slab_atom_Å": 0.56, "wavenumbers_cm-1": "66i 43i 16 24 45 71 83 113 117 123 131 147 164 183 203 255 273 317 431 511 549 573 581 583 632 798 932 1008 1064 1086 1105 1126 1139 1154 1256 1347 1379 1387 1398 1405 1417 1427 1442 1443 1447 1449 1495 1513 2889 2900 2904 2942 2945 2946 2956 2979 3002 3012 3017 3052", "structure_Å": "Al1 0.00 0.00 2.12; C2 -2.89 -0.49 2.28; H3 -3.99 -0.49 2.35; H4 -2.55 -1.50 2.59; H5 -2.53 0.25 3.01; C6 0.16 -2.73 3.82; H7 0.13 -3.29 2.87; H8 -0.73 -3.03 4.40; H9 1.06 -3.05 4.37; N10 0.16 -1.32 3.52; C11 0.22 -0.34 4.43; C12 0.34 -0.56 5.91; H13 0.96 -1.44 6.12; H14 -0.66 -0.76 6.33; H15 0.75 0.32 6.41; N16 0.14 0.86 3.84; C17 0.19 2.13 4.51; H18 1.12 2.26 5.10; H19 -0.67 2.29 5.18; H20 0.18 2.93 3.75; Al(s) -2.51 -0.04 0.33; Cu(s) 0.03 0.27 -0.11"}}, "run_times": ["a search for a fragment's poses with the learned potential PET-MAD (135 atoms): 1,191 s on 16 vCPUs (AMD EPYC).", "a search for a step's saddles with the learned potential PET-MAD (135 atoms): 1,704 s on 16 vCPUs (Intel Xeon).", "rev-vdW-DF2 search for a saddle and its ends in our DFT code, with the learned potential PET-MAD choosing the steps, 2 runs (135 atoms): 925 to 2,023 s each on 16 vCPUs (AMD EPYC).", "rev-vdW-DF2 relaxation of a slab in our DFT code (115 atoms): 109 s on 16 vCPUs (Intel Xeon).", "rev-vdW-DF2 single point on a slab in our DFT code, with a search for lower electronic states, 3 runs (115 to 135 atoms): 36 to 521 s each on 16 vCPUs (AMD EPYC).", "r²SCAN+rVV10 single point on a slab in our DFT code, with a search for lower electronic states, 2 runs (115 to 135 atoms): 228 to 332 s each on 16 vCPUs (AMD EPYC).", "optB88-vdW single point on a slab in our DFT code, with a search for lower electronic states, 2 runs (115 to 135 atoms): 135 to 171 s each on 16 vCPUs (Intel Xeon).", "RPBE single point on a slab in our DFT code, with a search for lower electronic states, 2 runs (115 to 135 atoms): 62 to 85 s each on 16 vCPUs (AMD EPYC).", "searches for saddles and their ends with a learned potential, and not DFT (135 atoms): 44 s on one shared H100.", "rev-vdW-DF2 force constants of an adsorbate by finite differences in our DFT code, 4 runs (135 atoms): 883 to 1,140 s each on 16 vCPUs (AMD EPYC, Intel Xeon)."]}